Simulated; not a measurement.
{"formula": "CsMn3O6", "space_group": "C2/m", "property": "altermagnetism and spin splitting", "method": {"name": "r²SCAN+U (U = 1.7 eV on Mn)", "program": "dft", "known_error": "Its classing of a given order agreed with a second analysis for all 137 antiferromagnets in our tests, so it is as sure as the calculated order and structure."}, "notes": ["The remaining notes are on the crystal's structure and ground state.", "In our tests on oxides, the gap in r²SCAN with a U missed measured ones by 0.5 eV on average, and was about as often too wide as too narrow.", "r²SCAN+U can choose the wrong magnetic order, or give one to a crystal that really has none."], "structure": {"cell": {"a": 4.96, "b": 8.817, "c": 7.288, "beta": 103.25}, "sites": [["Cs", "2a", 0, 0, 0], ["Mn", "2d", 0, 0.5, 0.5], ["Mn", "4h", 0, 0.1687, 0.5], ["O", "4i", 0.2102, 0, 0.6339], ["O", "8j", 0.2238, 0.3221, 0.6415]], "relaxed_in": "r²SCAN+U (U = 1.7 eV on Mn)", "starting_structure": "a calculated one, made by putting other elements into a structure from the Materials Project or the Crystallography Open Database and relaxing it with the learned potential PET-OMat"}, "values": {"is_altermagnet": false, "largest_spin_moment_within_a_sphere_μB": 3.32}, "ground_state": {"method": "r²SCAN+U", "program": "dft", "energy_above_hull_meV_per_atom": 0, "magnetic_order": "antiferromagnetic"}, "notes_on_the_results": {"notes": ["In the calculated order, spins are opposed in all of the Mn2–Mn2 pairs at 2.86 Å and in all of the Mn1–Mn2 pairs at 2.89 Å. An element's sites are numbered as they come in the structure. The real crystal's pattern can be another.", "It isn't an altermagnet, since a translation takes one spin's atoms to the other's, which makes the two spins' bands the same at every k-point. None of the orders that were searched is one."]}}